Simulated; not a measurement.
{"formula": "ScPtAg", "space_group": "Cmcm", "property": "plasma frequency and Fermi velocity", "method": {"name": "r²SCAN", "program": "The DFT code and BoltzTraP2 26.3.1", "known_error": "In our tests on 28 metals, its plasma frequencies missed the measured ones by 13% in the median and were mostly too high, most of all in the magnets Fe and FeSn, at 1.7 and 2.6 times the measured."}, "notes": ["BoltzTraP2 interpolated the bands from 2240 irreducible k-points. The sums over the Fermi surface are at 300 K, without spin–orbit coupling. The plasma frequency is Drude's, unscreened. All electrons are taken to have one mean free path λ, which isn't calculated. Correlations that make electrons heavier are left out."], "structure": {"cell": {"a": 3.458, "b": 13.921, "c": 4.358}, "sites": [["Sc", "4c", 0, 0.0878, 0.25], ["Pt", "4c", 0, 0.429, 0.25], ["Ag", "4c", 0, 0.7603, 0.25]], "relaxed_in": "r²SCAN", "starting_structure": "a calculated one from the Alexandria database"}, "values": {"plasma_frequency_eV": 4.43, "rms_fermi_velocity_1e5_m_per_s": 5.19, "resistivity_times_mean_free_path_1e-16_ohm_m2": 15.0, "lowest_plasma_frequency_eV": 2.83, "highest_plasma_frequency_eV": 5.66, "resistivity_times_mean_free_path_along_best_axis_1e-16_ohm_m2": 9.62, "resistivity_times_mean_free_path_along_worst_axis_1e-16_ohm_m2": 38.8}, "ground_state": {"method": "r²SCAN", "program": "dft", "energy_above_hull_meV_per_atom": 55, "magnetic_order": "none"}, "notes_on_the_results": {"notes": ["The plasma frequency is 5.66 eV along a, 4.35 along c and 2.83 along b, with a root mean square of 4.43. On their own k-mesh, these sums have 0.49 states per eV and atom at the Fermi level.", "The resistivity times λ is 9.62 × 10⁻¹⁶ Ω m² along a, 14.1 along c and 38.8 along b, with a harmonic mean of 15.0."]}, "run_times": {"this_property": ["r²SCAN single point with band energies (6 atoms, 450 k-points, bands at 156 k-points): 12 s on 4 vCPUs (AMD EPYC).", "r²SCAN single point with band energies, 7 runs (6 atoms, 450 k-points): from 7 s (bands at 336 k-points) to 14 s (bands at 1,120 k-points) on 16 vCPUs (AMD EPYC), summing to 73 s.", "BoltzTraP2, band interpolation and Boltzmann transport, 4 runs (6 atoms, 4 bands): from 8 s (156 irreducible k-points) to 49 s (2,240 irreducible k-points) on 4 vCPUs (AMD EPYC), summing to 81 s.", "Together these used 26 vCPU-minutes."]}}